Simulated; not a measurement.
{"formula": "Mg4ZrAu5", "space_group": "P4/mmm", "property": "relaxed structure and formation energy", "method": {"name": "r²SCAN", "program": "our DFT code", "known_error": "On alloys and other crystals with few anions or none in our tests, it missed measured formation enthalpies by 0.05 eV per atom and volumes by 1.5% on average. Its competing phases and elements may have used any of our builds. Put on one zero, their energies agreed within 0.13 meV per atom in nine of ten, but about one magnetic run in fifty ended in another state."}, "notes": ["A learned potential took the relaxation's first steps, and DFT finished it. No distortion of lower symmetry was looked for, except any that an order of spins or orbitals brings, so the crystal may be unstable against one.", "The values with spin–orbit coupling rest on a further run, with no atom moved and the spins started along c. All the others leave it out. In our tests on six compounds, our DFT code and VASP differed by 0.01 eV per atom on average in the coupling's effect on the formation energy.", "The hull is built from a list of measured and predicted phases of these elements, in the same method. Most of those were relaxed by a learned potential and then loosely by DFT, which in a few left the potential's cell as it was.", "In our tests the cohesive energies of 22 transition metals missed by 0.4 eV per atom on average, and a compound carries its elements' errors in proportion.", "The states at the Fermi level are averaged over about 0.1 eV.", "A label such as Mg1 counts that element's sites, in the structure's order.", "The formation energy is relative to hcp Mg, ω-Zr (lower in r²SCAN than its usual form) and fcc Au.", "Our list of phases has no other structure of this formula, so none was compared.", "r²SCAN can give a metal moments that are too large, or that the real one lacks, and can choose the wrong order."], "caution": "Some of these results are doubtful; see the notes after them.", "structure": {"cell": {"a": 3.241, "c": 17.105}, "sites": [["Mg", "2g", 0, 0, 0.2085], ["Mg", "2g", 0, 0, 0.403], ["Zr", "1a", 0, 0, 0], ["Au", "1d", 0.5, 0.5, 0.5], ["Au", "2h", 0.5, 0.5, 0.1098], ["Au", "2h", 0.5, 0.5, 0.3057]], "relaxed_in": "r²SCAN", "before_relaxation": {"source": "a calculated one from the Alexandria database", "space_group": "P4/mmm", "cell": {"a": 3.301, "c": 16.969}, "sites": [["Mg", "2g", 0, 0, 0.2077], ["Mg", "2g", 0, 0, 0.4028], ["Zr", "1a", 0, 0, 0], ["Au", "1d", 0.5, 0.5, 0.5], ["Au", "2h", 0.5, 0.5, 0.1089], ["Au", "2h", 0.5, 0.5, 0.3054]]}}, "values": {"formation_energy_eV_per_atom": -0.606, "energy_above_hull_meV_per_atom": 18, "cohesive_energy_eV_per_atom": 3.57, "band_gap_eV": 0.0, "states_at_fermi_level_per_eV_per_atom": 0.33, "unenhanced_sommerfeld_coefficient_mJ_per_K2_per_mol_of_atoms": 0.78, "density_g_per_cm3": 10.85, "volume_Å3_per_atom": 17.96, "magnetic_order": "ferromagnetic", "kind_of_order_is_decided_in_this_method": false, "net_moment_μB_per_formula_unit": 0.68, "formation_energy_with_spin_orbit_eV_per_atom": -0.617, "band_gap_with_spin_orbit_eV": 0.0, "states_at_fermi_level_with_spin_orbit_per_eV_per_atom": 0.34, "dimensions_of_bonding": 3, "is_polar": false, "nearest_neighbours_Å": {"Mg–Au": 2.83, "Zr–Au": 2.96}, "neighbours": {"Mg1": "8 Au (4 at 2.83 and 4 at 2.85 Å) and 5 Mg (4 at 3.24 and 1 at 3.33 Å)", "Mg2": "8 Au at 2.83 Å and 6 Mg (4 at 3.24, 1 at 3.32 and 1 at 3.33 Å)", "Zr": "8 Au at 2.96 Å and 4 Zr at 3.24 Å", "Au1": "8 Mg at 2.83 Å and 6 Au (4 at 3.24 and 2 at 3.32 Å)", "Au2": "4 Mg at 2.85 Å, 4 Zr at 2.96 Å and 4 Au at 3.24 Å", "Au3": "8 Mg at 2.83 Å and 6 Au (4 at 3.24, 1 at 3.32 and 1 at 3.35 Å)"}, "shortest_distances_of_other_pairs_Å": {"Mg–Zr": 3.57}, "lowest_mixture_of_other_formulas": [{"formula": "MgAu", "space_group": "Pm-3m", "share_of_atoms": 0.6, "formation_energy_eV_per_atom": -0.61, "structure_is_from": "the Materials Project"}, {"formula": "MgZrAu2", "space_group": "Fm-3m", "share_of_atoms": 0.4, "formation_energy_eV_per_atom": -0.644, "structure_is_from": "the Materials Project"}], "energy_above_that_mixture_meV_per_atom": 18}, "notes_on_the_results": {"notes": ["The magnetic order is undecided, since the lowest states are too close to rank with confidence."]}, "run_times": {"relaxation_and_ground_state": ["The learned potential PET-MAD, first guess at the structure, which DFT may not use (10 atoms): 11 s on 4 vCPUs (AMD EPYC).", "Our DFT code, r²SCAN single point, 6 runs (10 atoms): from 11 s (196 k-points, light settings) to 38 s (484 k-points, spin-polarised) on 4 vCPUs (AMD EPYC), summing to 2.1 min.", "Our DFT code, r²SCAN single point, 8 runs (spin-polarised): from 14 s (20 atoms, 128 k-points, light settings) to 1.8 min (40 atoms, 128 k-points) on 16 vCPUs (AMD EPYC), summing to 5.6 min.", "Our DFT code, r²SCAN relaxation, 3 runs (spin-polarised): from 17 s (10 atoms, 256 k-points, 5 steps) to 3.5 min (40 atoms, 128 k-points, 5 steps) on 16 vCPUs (AMD EPYC), summing to 6.4 min.", "Our DFT code, r²SCAN single point, 2 runs (20 atoms, spin-polarised, light settings): 21 s (98 k-points) and 23 s (128 k-points) on 16 vCPUs (AMD EPYC).", "Our DFT code, r²SCAN single point with band energies (10 atoms, 512 k-points, bands at 141 k-points, spin-polarised): 21 s on 16 vCPUs (AMD EPYC).", "Our DFT code, r²SCAN single point with density of states (10 atoms, 98 k-points, 784-point k-mesh for the density of states, spin-polarised): 14 s on 16 vCPUs (AMD EPYC).", "Our DFT code, r²SCAN+SOC single point with density of states (10 atoms, 98 k-points, 784-point k-mesh for the density of states): 32 s on 16 vCPUs (AMD EPYC).", "Together these used 3.8 vCPU-hours."]}}